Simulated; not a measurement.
{"formula": "C14H16N2", "space_group": "P2_1/c", "property": "orbital make-up of the electronic states", "method": {"name": "r²SCAN+rVV10, with Löwdin's projections of the states", "program": "our DFT code", "known_error": "In our tests on 61 crystals, our DFT code and VASP agreed within 0.05 eV on a centre and 1 point on a share nine times in ten, but another choice of orbitals often changes a share by 10 to 60% of itself, and typically moves a centre by 0.1 eV, or by 0.3 for an early metal's d and 0.7 for a metal's p."}, "notes": ["Our DFT code projects the states on free atoms' orbitals, made orthogonal by Löwdin's method, and our own script averages over energy, so counts and shares are approximate.", "A shell's centre is the mean energy of the middle 80% of its filled states, over all its element's atoms, and its marks are the means around their 10% and 90% points. Its count includes its share of the bonds, so a formally empty shell has one too.", "Energies are from the valence-band top, and states are counted down to −12 eV. A shell may have gaps between its marks, so its centre is a mean and needn't be a level. Weight in a distant band can pull a mark far out, and the centre too.", "The shares of the highest filled and the lowest empty state are means over any states that are degenerate with them. Those within 0.3 eV can differ, since a flatter band nearby can outweigh that state.", "The rest of the states lies in shells that aren't named, such as most elements' outer s, or in no orbital, as between the atoms.", "The remaining notes are on the crystal's structure and ground state.", "In a crystal of molecules, the gap in r²SCAN+rVV10 was typically 35 to 45% narrower than by G₀W₀ in our tests."], "caution": "Some of these results are doubtful; see the notes after them.", "structure": {"cell": {"a": 5.795, "b": 7.575, "c": 12.275, "beta": 89.46}, "sites": [["C", "4e", 0.0243, 0.2117, 0.2457], ["C", "4e", 0.0407, 0.1697, 0.1354], ["C", "4e", 0.1945, 0.1612, 0.3184], ["C", "4e", 0.2336, 0.076, 0.0986], ["C", "4e", 0.3895, 0.0668, 0.2816], ["C", "4e", 0.4058, 0.0266, 0.1697], ["C", "4e", 0.4239, 0.5582, 0.037], ["H", "4e", 0.0947, 0.7084, 0.4199], ["H", "4e", 0.1237, 0.7155, 0.724], ["H", "4e", 0.1748, 0.1945, 0.4039], ["H", "4e", 0.249, 0.0401, 0.0133], ["H", "4e", 0.2436, 0.5439, 0.0133], ["H", "4e", 0.3082, 0.0569, 0.6838], ["H", "4e", 0.4704, 0.6969, 0.0238], ["H", "4e", 0.4445, 0.0463, 0.8589], ["N", "4e", 0.4395, 0.5128, 0.1505]], "relaxed_in": "r²SCAN+rVV10", "starting_structure": "a measured one from the Crystallography Open Database"}, "values": {"filled_shells": {"C 2p": {"electrons_per_atom": 2.8, "centre_eV": -5.41, "lower_mark_eV": -9.7, "upper_mark_eV": -1.7}, "H 1s": {"electrons_per_atom": 0.7, "centre_eV": -6.41, "lower_mark_eV": -10.2, "upper_mark_eV": -3.8}, "N 2p": {"electrons_per_atom": 3.6, "centre_eV": -5.45, "lower_mark_eV": -10.0, "upper_mark_eV": -0.2}}, "shares_within_0.3_eV_of_the_valence_band_top_percent": {"C 2p": 54, "N 2p": 41, "H 1s": 3, "the rest": 2}, "shares_within_0.3_eV_of_the_conduction_band_bottom_percent": {"C 2p": 88, "H 1s": 2, "N 2p": 1, "the rest": 9}, "shares_of_the_highest_filled_state_percent": {"C 2p": 51, "N 2p": 43, "H 1s": 3, "the rest": 3}, "shares_of_the_lowest_empty_state_percent": {"C 2p": 83, "H 1s": 4, "N 2p": 2, "the rest": 11}}, "ground_state": {"method": "r²SCAN+rVV10", "program": "our DFT code", "energy_above_hull_meV_per_atom": 140, "magnetic_order": "none"}, "notes_on_the_results": {"notes": ["What a shell has below the lowest energy that is counted, as in the 2s bands of N, O and F, is left out, so its count can be short. That limit may run through a band here, so the marks and centres of H 1s may depend on it.", "The remaining notes are on the crystal's structure and ground state.", "Its volume ends 8% smaller than in the measured structure from which it began. The calculation leaves out thermal and zero-point expansion."]}, "run_times": {"this_property": ["Our DFT code, r²SCAN+rVV10 single point with density of states (64 atoms, 60 k-points, 400-point k-mesh for the density of states): 93 s on 16 vCPUs (AMD EPYC)."]}}